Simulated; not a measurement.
{"formula": "KIO4", "space_group": "I4_1/a", "property": "point defect", "of": {"defect": "Nd on K's site"}, "method": {"name": "r²SCAN supercell at one k-point, searched from several starting structures in PBEsol, corrected for its size, and set against HSE06's band edges, with the 4f electrons of Nd held in the core, as many as Nd³⁺ has", "program": "VASP 6.6.1, with our DFT code for the band edges and the permittivity, and pydefect 0.10.1 for the correction", "known_error": "This sort of defect wasn't checked systematically, but donors' levels deeper than 0.1 eV were 0.4 eV from measured ones on average, and anion vacancies' 0.6 eV; any level at which the 4f shell of Nd gains or loses an electron is missing, and so is any charge that needs one; formation energies were 0.5 eV off for Schottky and Frenkel pairs, nearly all in halides, and a like calculation of neutral oxygen vacancies was 0.8 eV off."}, "notes": ["Charges from +2 to 0 were calculated, in a supercell of 60 atoms whose images lie 11.0 Å apart. There, at one mean-value k-point, away from Γ, VASP relaxed ten defect structures with PBEsol, and then, with r²SCAN, the best at each charge that the defect held. A relaxation stops, often at its first step in the second functional, once it is predicted to gain under 4 meV more in the first or 8 meV in the second, and that gain is counted. One that runs out of steps may have up to 50 meV left. The size correction (after Kumagai and Oba) uses a static permittivity of 5.4 to 5.9 by axis.", "The 4f electrons of Nd are held in the core, so any band edge, level or trapping that they would bring is left out.", "The remaining notes are on the crystal's structure and ground state.", "The gap in r²SCAN is typically 20 to 30% too narrow, by our tests."], "caution": "Some of these results are doubtful; see the notes after them.", "values": {"host_band_gap_eV": 4.44, "stable_charges": [2, 1], "further_charges_may_be_stable": true, "transition_levels": [{"charges": "+2/+1", "above_valence_band_eV": null, "below_conduction_band_eV": null}], "formation_energy_with_fermi_level_at_valence_band_top_eV": {"+2": -3.95, "+1": null}, "formation_energy_with_fermi_level_in_mid_gap_eV": null, "growth_for_these_energies": {"chemical_potentials_from_elements_at_0_K_eV": {"Nd": -9.83, "K": -3.7}, "in_equilibrium_with": ["the phases into which the crystal would decompose, in its place", "solid KIO₃ from the Materials Project", "solid Nd₃IO₈ (structure by analogy)", "solid Nd₂(I₂O₆)(IO₃)₄ from the Materials Project"]}, "unpaired_electrons_outside_4f_shells": {"+2": 0, "+1": 1}}, "structure": {"origin_choice": 2, "cell": {"a": 5.746, "c": 12.481}, "sites": [["K", "4a", 0, 0.25, 0.125], ["I", "4b", 0, 0.25, 0.625], ["O", "16f", 0.1334, 0.0314, 0.7046]], "relaxed_in": "r²SCAN", "starting_structure": "a calculated one from the Materials Project"}, "ground_state": {"method": "r²SCAN", "program": "our DFT code", "energy_above_hull_meV_per_atom": 78, "magnetic_order": "none"}, "notes_on_the_results": {"notes": ["Aligned by the mean electrostatic potential, HSE06's valence-band top lies 0.85 eV below r²SCAN's, and its conduction-band bottom 0.45 eV above r²SCAN's, whose gap is 3.14 eV with the supercell's settings. These values leave out spin–orbit coupling, which hardly changes the ground state's gap. Unless it is said below, a deep level stays put while those edges move, so its depth changes by that edge's shift.", "It isn't known whether the defect can turn negative.", "At a charge of +2, it has 8 O at 2.52 Å, where K had 8 O at 2.78 to 2.84 Å. At a charge of +1 the defect has the localised electron. 25% of its orbital is on one O, with 43% in all on three more O and 21% on one I nearby. The first O's bond to I, of 1.77 Å, lengthens by 0.08 Å, and its 2 bonds to K, of 2.74 to 2.95 Å, shorten by between 0.00 and 0.31 Å. The O moves 0.37 Å relative to those neighbours. Another bond of 1.81 Å, between one I and one O, lengthens by 0.21 Å.", "By these energies the crystal can't form from I₂ and O₂ at 1000 K and 1 bar (−1.06 eV for I and −1.10 eV for O), so, of the growths that its competing phases allow, the one that needs the least of those gases is taken, whether or not it is the best. The competing phases have Nd only as trivalent, so a real phase with another valence could raise the defect's least cost. These energies put the crystal 73 meV per atom above its competing phases of other formulas, so it is taken as level with them, which narrows the chemical potentials' range or fixes them.", "The following capture's numbers are only for information, and aren't settled, since the energy of one of its two charges isn't. At a charge of +1 the defect can capture a hole from the valence-band top, which frees 2.03 eV. The atoms then move, by 3.7 amu^½ Å in mass-weighted distance, and give 1.38 eV to phonons, so the emission peaks at 0.65 eV. Of that relaxation, 0.17 eV is the correction for the cell's size, mostly for the ions' polarisation beyond it. The motion and its forces are only those within the cell. By the forces that set off that motion, the phonons' mean energy is 54 meV, and so the Huang–Rhys factor is 26. That makes the band 0.64 eV wide at half its height in the cold, and 0.73 eV at 300 K. The two states' parabolas cross 0.08 eV up, which is the classical barrier to capture without light. Any error in HSE06's gap passes into these energies.", "At a charge of +1 the electron is loosely trapped. In our tests such ones came out up to 1.1 eV deeper than in HSE06, so that charge's energy and levels aren't settled. Whether a charge more negative than +1 is stable isn't known, since that turns on an energy that this method can't give.", "These numbers aren't settled, and are only for information. With the Fermi level at the valence-band top, the formation energy came out at −1.92 eV at a charge of +1 and 2.27 eV or less at 0. A bound isn't a run's energy, but that of the next charge with a weakly bound carrier added. A localised carrier's energy is from an orbital of the distorted cell without it, and moves with its band edge from r²SCAN to HSE06. Counted from the valence-band top, the runs put the level (+2/+1) at 2.03 eV. In mid-gap the formation energy came out at 0.30 eV.", "With the Fermi level less than 1.97 eV above the valence-band top its energy is below zero, so it would form until it had pushed the Fermi level back. No growth is in equilibrium with so unstable a crystal. Its own atoms' chemical potentials are on average 0.07 eV higher than those that are used, and one element's may be many times that, which would shift the formation energies, but not the levels.", "The size correction reaches 1.8 eV, so the energy at a charge of +2 is less sure. Only the nearest neighbours are listed, so longer bonds may be left out. HSE06 often makes so wide a gap too narrow, by a few tenths of an eV or, in the widest, by over 2 eV, so levels may lie further from one edge or both than is given, and one just inside the true gap may be missed. The edges' error also passes into the formation energies of charged states, and of those with a shallow or localised carrier."]}, "run_times": {"this_property": ["Our DFT code, r²SCAN single point (12 atoms, 4×4×4 k-mesh): 11 s on 4 vCPUs (Intel Xeon).", "Our DFT code, HSE06 single point with band energies (12 atoms, 32 k-points, bands at 1 k-point): 17 s on 16 vCPUs (AMD EPYC).", "Our DFT code, r²SCAN single point with band energies (12 atoms, 5×5×5 k-mesh, bands at 4 k-points): 13 s on 4 vCPUs (Intel Xeon).", "Our DFT code, r²SCAN DFPT Γ-point phonons, permittivity and Born charges with their ground state (12 atoms, 4×4×4 k-mesh, further k-points of its own for the field's response): 17 s on 16 vCPUs (AMD EPYC).", "pydefect, finite-size charge corrections, 12 runs: 1 to 3 s each on 4 vCPUs (AMD EPYC), summing to 28 s.", "Its runs, timed or not, include those on the perfect crystal, and any on an element, but not those behind its hull of competing phases."]}}